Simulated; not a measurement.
{"capacitor": "A film of tetragonal (P4mm) PbTiO₃ (001), 17 cation planes thick, ending in PbO, at the polar bulk's lattice, between Ir(001) electrodes", "model": "It's a periodic stack at 0 K, which starts as one domain with abrupt, coherent interfaces, though the search may move their outermost anions. One slab of the electrode joins the film's top to the next image's bottom, which shorts the capacitor. The cell's area is 15.0 Å², each plane has 1 of the film's cations, and the electrodes are strained onto it. All but three planes at each face of the film move sideways as one, so in its middle the octahedra can't tilt, nor the film polarise in its plane. Each electrode is centred on the fourfold axis of a simple perovskite's cell, and the stack is held to whatever symmetry it has.", "method": "Plane-wave PAW DFT in VASP 6.6.1 at 520 eV, with 6 irreducible k-points, Gaussian smearing of 0.15 eV and no spin. For each face the learned potential PET-MAD proposed structures, from the registries that keep a simple perovskite's fourfold axis, at one orientation of the electrode. The whole stack's atoms and its third cell vector were then relaxed in r²SCAN+rVV10, with PET-MAD proposing the steps. Every other method is a single point on that structure. A barrier is the distance from the Fermi level to the film's band edge, extrapolated to its outermost cations along the straight line of the electrostatic potential at its middle's atoms, whose slope is the field. In a polar (001) fluorite that line is fitted with a tail from each face, which falls to 31% a plane, so its field is the one that the middle would have without the faces' distortions. r²SCAN+rVV10's edges are those of a crystal that repeats the film's middle, on a Γ-centred mesh and without spin–orbit coupling. Each other method's edges are those, moved by its difference from r²SCAN+rVV10 in the bulk. r²SCAN+rVV10, PBEsol, LDA and RPBE, whose gaps are too small, are each self-consistent in the whole stack, as is TASK, whose gap is wider. The values with HSE06's edges keep r²SCAN+rVV10's potential and Fermi level in the stack. HSE06's shift of the bulk's edges is calculated with the PAW file Pb_d, and everything else with Pb_d_GW. The polarisation is the Berry phase of the crystal that repeats the middle, and the displacement field adds the electrons' response to the film's field, by PBEsol's optical permittivity. A layer's offset is null where it lacks a fifth or more of the bulk's anions. A contact is a pair within 1.2 times the sum of its covalent radii, and isn't a bond where anions lie between two metals.", "known_errors": "These ideal interfaces miss our marks against measured ones, which are rough, oxidised and full of defects. Our 52 barriers with HSE06's edges are a mean of 0.6 eV (28%) off, counting three that we couldn't calculate as wholly wrong, and their changes between electrodes 0.47 eV (94%), with 71% of signs right. In GaN the Fermi level always came out too near the valence band, by up to 1.2 eV. In our own tests, HSE06 in the whole stack differed from its edges alone by a mean of 0.15 eV, and by up to 0.7 (25%). An electrode twice as thick moved two stacks' barriers by up to 0.07 eV (3%), and Quantum ESPRESSO matched VASP's PBEsol barriers to a mean of 0.01 eV (under 1%). The barriers' changes on switching also miss our mark. Eight are a mean of 0.7 eV (130%) from measured ones, which is worse than guessing no change. SrRuO₃'s screening length on BaTiO₃ is 2.1 and 3.4 times two measured ones. An electrode twice as thick moved two stacks' changes by 0.05 eV (14 and 10%). Faces of nearly the same energy can have very different barriers, and the search can miss a lower one. Between HfO₂, Hf₀.₅Zr₀.₅O₂ and ZrO₂ on one electrode, beyond the usual shift between those films, 30% of the barriers differed by over 0.25 eV (14% of their mean), and the worst by 2.5 eV, which can reverse the change on switching. So such a difference may come from the face that was found, and not from the film or electrode.", "numerical_checks": "The relaxation took 8 DFT points, and left a largest force of 0.022 eV/Å. A single point with spin ended with no moment over 0.05 µB. A finer k-mesh moves PBEsol's barriers by up to 0.019 eV (1.1% of its gap), and the voltage across the film from 0.174 to 0.202 V (by 16%).", "the_film's_bulk": {"lattice": "stress-free", "atoms_in_its_cell": 5, "that_cell's_r²SCAN+rVV10_edges_A": [3.879, 3.879, 4.179], "angles_deg": [90.0, 90.0, 90.0], "gaps_eV": {"r²SCAN+rVV10": 2.04, "PBEsol": 1.7, "LDA": 1.64, "RPBE": 1.78, "TASK": 2.55, "HSE06": 2.94}, "the_polar_phase's_r²SCAN+rVV10_polarisation_across_the_film_uC_per_cm2": 91.8, "its_PBEsol_optical_permittivity": 6.77}, "the_electrodes": {"crystal": "fcc Ir", "face": "Ir(001)", "r²SCAN+rVV10_bulk_a_b_c_A": [3.847, 3.847, 3.847], "principal_strains_to_fit_the_film_percent": [0.8, 0.8], "atomic_planes": 5, "atoms_in_its_first_plane": {"Ir": 2}}, "on_switching": {"about": "The downward state is the upward one inverted. Each electrode keeps one registry in both polarities, but its bonding can change. The effective screening length is ε₀ times the barrier's change over the displacement field's, and is negative where that bonding outweighs the imperfect screening.", "either_electrode": {"electron_barrier_with_the_polarisation_pointing_away_less_towards_it_eV": {"r²SCAN+rVV10": -0.21, "PBEsol": -0.17, "LDA": -0.14, "RPBE": -0.17, "TASK": -0.16, "the_methods_agree_in_sign": "yes", "PBEsol_on_a_finer_k-mesh": -0.2}, "r²SCAN+rVV10_effective_screening_length_A": -0.01}}, "polarised_upwards": {"outcome": "It stays polar, with 104% of the bulk's polarisation across its middle.", "between_the_outermost_cation_planes_A": 33.65, "barriers_at_the_bottom_and_top_eV": {"HSE06's edges on r²SCAN+rVV10's line-up": {"for_electrons": [1.34, 1.55], "for_holes": [1.61, 1.41]}, "r²SCAN+rVV10": {"for_electrons": [0.82, 1.02], "for_holes": [1.24, 1.03]}, "PBEsol": {"for_electrons": [0.65, 0.82], "for_holes": [1.06, 0.89]}, "LDA": {"for_electrons": [0.6, 0.74], "for_holes": [1.05, 0.91]}, "RPBE": {"for_electrons": [0.68, 0.85], "for_holes": [1.11, 0.95]}, "TASK": {"for_electrons": [1.03, 1.19], "for_holes": [1.54, 1.37]}, "PBEsol_on_a_finer_k-mesh": {"for_electrons": [0.64, 0.84], "for_holes": [1.07, 0.87]}}, "upward_field_in_the_film_MV_per_cm": {"r²SCAN+rVV10": 0.6, "PBEsol": 0.5, "LDA": 0.4, "RPBE": 0.5, "TASK": 0.5}, "r²SCAN+rVV10_in_the_middle": {"upward_polarisation_of_its_structure_at_no_field_uC_per_cm2": 95.3, "upward_displacement_field_uC_per_cm2": 95.7, "strain_across_the_film_percent": 0.5}, "r²SCAN+rVV10_cation_planes_from_the_bottom": {"height_A": [0.0, 1.91, 4.17, 6.11, 8.38, 10.32, 12.58, 14.52, 16.78, 18.72, 20.98, 22.92, 25.19, 27.13, 29.4, 31.34, 33.65], "cations'_offset_above_their_layer's_anions_A": [0.57, 0.34, 0.5, 0.36, 0.5, 0.36, 0.5, 0.36, 0.5, 0.35, 0.5, 0.36, 0.5, 0.36, 0.51, 0.36, 0.53], "that_offset_in_the_bulk_A": [0.47, 0.34, 0.47, 0.34, 0.47, 0.34, 0.47, 0.34, 0.47, 0.34, 0.47, 0.34, 0.47, 0.34, 0.47, 0.34, 0.47], "states_at_the_Fermi_level_per_eV_and_cation": [0.11, 0.021, 0.0029, 0.00055, 9.9e-05, 1.8e-05, 6.8e-06, 1.3e-06, 9.7e-07, 1.8e-06, 5.4e-06, 3.7e-05, 8.4e-05, 0.00083, 0.0022, 0.014, 0.082], "cations'_mean_Bader_charge_e": [1.41, 2.28, 1.42, 2.28, 1.42, 2.28, 1.42, 2.28, 1.42, 2.28, 1.42, 2.28, 1.42, 2.28, 1.43, 2.28, 1.1]}, "r²SCAN+rVV10_interfaces": {"bottom": {"outermost_cations_to_the_electrode's_first_plane_A": 2.63, "that_plane's_buckling_A": 0.2, "outermost_non-metals'_heights_beyond_those_cations_A": {"O": [0.57]}, "contacts_from_the_film_to_the_electrode": [{"pair": "O–Ir", "per_nm2": 6.6, "shortest_and_mean_A": [1.96, 1.96]}, {"pair": "Pb–Ir", "per_nm2": 6.6, "shortest_and_mean_A": [2.73, 2.73]}], "Bader_charge_of_the_electrode's_nearer_half_e_per_nm2": 1.42, "outermost_non-metals'_mean_Bader_charges_e": {"O": -1.07}, "search": "Of 4 structures relaxed on PET-MAD, no other was distinct and low enough to try in DFT."}, "top": {"outermost_cations_to_the_electrode's_first_plane_A": 2.71, "that_plane's_buckling_A": 0.03, "outermost_non-metals'_heights_beyond_those_cations_A": {"O": [-0.53]}, "contacts_from_the_film_to_the_electrode": [{"pair": "Pb–Ir", "per_nm2": 6.6, "shortest_and_mean_A": [2.72, 2.72]}], "Bader_charge_of_the_electrode's_nearer_half_e_per_nm2": -1.89, "outermost_non-metals'_mean_Bader_charges_e": {"O": -1.15}, "search": "Of 4 structures relaxed on PET-MAD, no other was distinct and low enough to try in DFT."}}, "r²SCAN+rVV10_structure": {"formula": "Pb9O25Ti8Ir10", "cell_A": [[3.879, 0.0, 0.0], [0.0, 3.879, 0.0], [0.0, 0.0, 46.514]], "atoms_x_y_z_A": "Ir 1.94 0.00 -4.49; Ir 0.00 1.94 -4.49; Ir 0.00 0.00 -2.73; Ir 1.94 1.94 -2.53; O 1.94 1.94 -0.57; Pb 0.00 0.00 0.00; O 1.94 0.00 1.56; O 0.00 1.94 1.56; Ti 1.94 1.94 1.91; O 1.94 1.94 3.67; Pb 0.00 0.00 4.17; O 1.94 0.00 5.76; O 0.00 1.94 5.76; Ti 1.94 1.94 6.11; O 1.94 1.94 7.87; Pb 0.00 0.00 8.38; O 1.94 0.00 9.96; O 0.00 1.94 9.96; Ti 1.94 1.94 10.32; O 1.94 1.94 12.08; Pb 0.00 0.00 12.58; O 1.94 0.00 14.16; O 0.00 1.94 14.16; Ti 1.94 1.94 14.52; O 1.94 1.94 16.28; Pb 0.00 0.00 16.78; O 1.94 0.00 18.36; O 0.00 1.94 18.36; Ti 1.94 1.94 18.72; O 1.94 1.94 20.48; Pb 0.00 0.00 20.98; O 1.94 0.00 22.57; O 0.00 1.94 22.57; Ti 1.94 1.94 22.92; O 1.94 1.94 24.68; Pb 0.00 0.00 25.19; O 1.94 0.00 26.77; O 0.00 1.94 26.77; Ti 1.94 1.94 27.13; O 1.94 1.94 28.89; Pb 0.00 0.00 29.40; O 1.94 0.00 30.98; O 0.00 1.94 30.98; Ti 1.94 1.94 31.34; O 1.94 1.94 33.12; Pb 0.00 0.00 33.65; Ir 1.94 1.94 36.34; Ir 0.00 0.00 36.38; Ir 1.94 0.00 38.17; Ir 0.00 1.94 38.17; Ir 1.94 1.94 40.11; Ir 0.00 0.00 40.11"}}, "run_times": ["r²SCAN+rVV10 relaxation of the film's bulk crystal in VASP (5 atoms): 538 s on 32 vCPUs (AMD EPYC).", "r²SCAN+rVV10, PBEsol, LDA, RPBE, TASK band edges of the film's bulk crystal in VASP (5 atoms): 48 s on 32 vCPUs (AMD EPYC).", "r²SCAN+rVV10, HSE06 band edges of the film's bulk crystal in VASP (5 atoms): 689 s on 32 vCPUs (AMD EPYC).", "r²SCAN+rVV10 Berry phases and PBEsol optical permittivity of the film's bulk crystal in VASP (5 atoms): 880 s on 32 vCPUs (AMD EPYC).", "r²SCAN+rVV10 relaxation of an electrode's bulk crystal in VASP (4 atoms): 359 s on 16 vCPUs (AMD EPYC).", "search for an interface's structure with the learned potential PET-MAD, 2 runs (27 atoms): 36 to 37 s each on 8 vCPUs (AMD EPYC).", "first relaxation of a capacitor with the learned potential PET-MAD (52 atoms): 22 s on 8 vCPUs (AMD EPYC).", "r²SCAN+rVV10 relaxation of a capacitor in VASP, with steps from PET-MAD (52 atoms): 1,913 s on 32 vCPUs (AMD EPYC).", "r²SCAN+rVV10 single point of a capacitor in VASP, with Bader charges by critic2 (52 atoms): 401 s on 32 vCPUs (AMD EPYC).", "PBEsol, LDA, RPBE single points of a capacitor in VASP (52 atoms): 430 s on 32 vCPUs (AMD EPYC).", "PBEsol single point of a capacitor in VASP (52 atoms): 361 s on 32 vCPUs (Intel Xeon).", "r²SCAN+rVV10 single point of a capacitor with spin in VASP (52 atoms): 1,029 s on 32 vCPUs (AMD EPYC).", "TASK single point of a capacitor in VASP (52 atoms): 561 s on 32 vCPUs (AMD EPYC).", "r²SCAN+rVV10 band edges and Berry phase of a crystal that repeats the film's middle in VASP (5 atoms): 123 s on 32 vCPUs (Intel Xeon)."]}